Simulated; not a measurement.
{"formula": "Ta2CrFe", "space_group": "Cmcm", "property": "electric field gradients and quadrupole couplings", "method": {"name": "r²SCAN", "program": "dft", "known_error": "In our tests on 74 crystals, none a known magnet or with a U, 83 quadrupole couplings lay typically 10% from the measured ones, but small ones can be far off, and in four salts with nearly degenerate d orbitals Fe's Mössbauer splittings were mostly 1.6 to 3 times too large."}, "notes": ["The gradients are for atoms at rest. Vzz is the tensor's principal value of largest size. A coupling is the size of eQVzz/h, for the isotope's tabulated quadrupole moment Q (Stone, IAEA, INDC(NDS)-0833, 2021).", "Spin–orbit coupling is left out, which can move the gradients at and beside Ta. In our tests it moved some heavy elements' by next to nothing, and Bi's in Bi₂Se₃ by over half.", "The remaining notes are on the crystal's structure and ground state.", "r²SCAN puts the magnetic metals Cr, Fe and Co too low in energy beside many of their compounds, so one that has been made can seem unstable, most of all where that element is among its competing phases.", "r²SCAN can give a metal moments that are too large, or that the real one lacks, and can choose the wrong order."], "caution": "Some of these results are doubtful; see the notes after them.", "structure": {"cell": {"a": 7.987, "b": 6.186, "c": 4.8}, "sites": [["Ta", "8g", 0.1953, 0.3522, 0.25], ["Cr", "4a", 0, 0, 0], ["Fe", "4c", 0, 0.6593, 0.25]], "relaxed_in": "r²SCAN", "starting_structure": "a calculated one from the Open Quantum Materials Database"}, "values": {"sites": {"Ta": {"Vzz_1e21_V_per_m2": 3.89, "asymmetry": 0.93, "isotope": "181Ta", "quadrupole_coupling_size_MHz": 298, "highest_NQR_line_MHz": 57.8}, "Cr": {"Vzz_1e21_V_per_m2": 4.12, "asymmetry": 0.45, "isotope": "53Cr", "quadrupole_coupling_size_MHz": 15.0, "highest_NQR_line_MHz": 7.72}, "Fe": {"Vzz_1e21_V_per_m2": 2.47, "asymmetry": 0.64}}}, "ground_state": {"method": "r²SCAN", "program": "dft", "energy_above_hull_meV_per_atom": 142, "magnetic_order": "ferrimagnetic"}, "notes_on_the_results": {"notes": ["By Löwdin's projections, Cr's d orbitals hold 5.21 electrons, and dxy + dx²−y² − (dxz + dyz)/2 − dz² is +0.03, with z along the axis of Vzz. These counts move charge from anions to cations, so they compare only between sites with like neighbours, and to about 0.03 electron. A positive imbalance makes Vzz more positive, but uneven p orbitals, which aren't counted, often outweigh it.", "At Ta and Fe, a coarser mesh of k-points may change the gradient by up to a quarter, or by 0.04 × 10²¹ V/m² where it is small.", "The gradients are those of the magnetic state, whose order, uneven filling of the orbitals or slight distortion can give a site a gradient or an asymmetry that the structure's symmetry forbids. Where it makes a site's atoms differ, the largest is given. Vzz runs from +3.56 to +4.12 at Cr. An NQR line leaves out the hyperfine field of that order, which would split it.", "Where the asymmetry is near 1, Vzz's sign and axis say little.", "The remaining notes are on the crystal's structure and ground state.", "Another structure of this formula, one from the Materials Project in space group Fm-3m, lies 88 meV per atom below the crystal.", "In its magnetic order, a distortion strains the crystal by up to 0.6% and shifts atoms by up to 0.01 Å, which is averaged out in the structure that is given."]}, "run_times": {"this_property": ["r²SCAN single point with electric field gradients, 2 runs (8 atoms, spin-polarised): 2.6 min (1,694 k-points) and 5.2 min (3,380 k-points) on 16 vCPUs (Intel Xeon).", "r²SCAN single point (8 atoms, 768 k-points, spin-polarised): 81 s on 16 vCPUs (Intel Xeon).", "Together these used 2.4 vCPU-hours."]}}